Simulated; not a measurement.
{"formula": "Pb2FePuO8", "space_group": "Cmmm", "property": "magnetic ground state among collinear orders", "method": {"name": "r²SCAN+U (U = 2.5 eV on Fe and 1 eV on Pu)", "program": "dft", "known_error": "On oxides and halides with a U in our tests, it told rightly whether a magnet has a net moment or is an antiferromagnet in 158 of 184, missed measured ordered moments by 0.3 μB on average, and gave an order to 10 of 11 that really have none."}, "notes": ["The moments are spins alone, and a site's is that within a sphere whose radius is about 0.4 of its atom's shortest bond.", "A label such as O1 counts that element's sites, in the structure's order.", "The values with spin–orbit coupling rest on a further run, with no atom moved and the spins started along c. All the others leave it out. A small change in an actinide's spin doesn't show that the coupling matters little.", "The moments on plutonium are the spins alone, without the orbital moment, which opposes the spin and is usually as large or larger. The real moments on plutonium, and their order, may be quite different, or they may vanish.", "In our tests on oxides, the gap in r²SCAN with a U missed measured ones by 0.5 eV on average, and was about as often too wide as too narrow."], "caution": "Some of these results are doubtful; see the notes after them.", "values": {"magnetic_order": "antiferromagnetic", "kind_of_order_is_decided_in_this_method": true, "net_moment_μB_per_formula_unit": 0.0, "site_moments_μB": {"Fe": [4.02, -4.02], "Pu": [2.76, -2.76], "O1": [0.05, -0.05], "O3": [0.12, -0.12]}, "with_spin_orbit": {"sizes_of_spin_moments_μB": {"Fe": 4.02, "Pu": 2.58}}, "without_it_on_the_same_k_points": {"sizes_of_spin_moments_μB": {"Fe": 4.02, "Pu": 2.76}}, "list_of_orders": [{"order": "the ground state's order (spins opposed in all of the Fe–Pu pairs at 3.30 Å and half of the Fe–Fe pairs at 4.93 Å)", "energy_meV_per_magnetic_atom": -19.6}, {"order": "spins opposed in half of the Fe–Pu pairs at 3.30 Å and half of the Fe–Fe pairs at 4.93 Å", "energy_meV_per_magnetic_atom": -14.6}, {"order": "spins opposed in all of the Fe–Pu pairs at 3.30 Å and all of the Fe–Fe pairs at 4.93 Å", "energy_meV_per_magnetic_atom": -12.0}, {"order": "Fe opposed to Pu (spins opposed in all of the Fe–Pu pairs at 3.30 Å and none of the Fe–Fe pairs at 4.93 Å)", "energy_meV_per_magnetic_atom": -8.6}, {"order": "parallel spins", "energy_meV_per_magnetic_atom": 0}]}, "structure": {"cell": {"a": 6.994, "b": 6.973, "c": 6.577}, "sites": [["Pb", "4k", 0, 0, 0.2397], ["Fe", "2b", 0.5, 0, 0], ["Pu", "2c", 0.5, 0, 0.5], ["O", "4g", 0.2088, 0, 0], ["O", "4h", 0.1924, 0, 0.5], ["O", "8n", 0, 0.3141, 0.243]], "relaxed_in": "r²SCAN+U (U = 2.5 eV on Fe and 1 eV on Pu)", "starting_structure": "a calculated one from the Alexandria database"}, "ground_state": {"method": "r²SCAN+U", "program": "dft", "energy_above_hull_meV_per_atom": 86}, "notes_on_the_results": {"notes": ["By their coarse meshes of k-points, the list's energies can be several meV off.", "Spins are opposed in all of the Fe–Pu pairs at 3.29 Å.", "This is the lowest state found from ten collinear starts. The list's distances and energies, per Fe or Pu atom, are from rougher runs with fewer k-points, on the structure relaxed from parallel spins. With the two compared states relaxed and with the full k-points, this state lies 19.6 meV per Fe or Pu atom below parallel spins. The list leaves out further states, from −10.4 up.", "The electrons with a U may settle in several states, and this is the lowest that a search found in this cell. A run that starts from free atoms' orbitals, with high parallel spins, ends instead in another insulating state. That lies 8 meV per atom above the lowest state that a search of the orbitals finds, with both on a starting guess that a learned potential had relaxed and DFT hadn't."]}}